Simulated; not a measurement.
{"subject": "Diffusion of one Au adatom on Ni(100)", "series": ["Adatoms on Ni(100), in which the adatom changes", "Au adatoms on metals' fcc (100) faces, in which the substrate's metal changes"], "substrate": "The cell has Ni₈₀ and one adatom, in 10.05 × 10.05 Å at 90°, and is 23.0 Å high. It was cut from the fcc crystal (a = 3.554 Å in RPBE), with close-packed rows along x, and its lowest 32 atoms are held. In RPBE the slab's moments of over 0.3 μB are all parallel. The clean slab was relaxed in each semilocal method, also from one random shake, which found nothing lower by over 0.02 eV. No other reconstruction was tried, whatever the real face does.", "method": {"RPBE": "Plane-wave PAW in the DFT code, with a cutoff of 420 eV (the middle of a smooth one), 3 × 3 k-points centred on Γ, Gaussian smearing of 0.15 eV extrapolated to zero, and a dipole correction. Spin is collinear, with a free moment. Each site and saddle is converged to 0.03 eV/Å on DFT's own forces, and each saddle's DFT curvature along its path is negative or nearly zero, unless a doubt says otherwise. Forces had an SCF tolerance of 1e-6 eV an atom, which is looser than the default. Each energy had the default, and the program's search for lower electronic states. In a magnetic slab that search keeps the order of the slab's moments.", "r²SCAN+rVV10": "Converged in the same way at its own lattice constant (-2.5%), with a cutoff of 510 eV. Its points began at RPBE's, and it had no search of its own for other sites or paths.", "search": "The learned potential PET-OMat-S v1.0.0, corrected to this case's 10 RPBE points, proposed the structures. From 5 unlike places it found 1 site and traced 1 path between sites, and 2 exchanges with one surface atom, of which DFT followed the lowest if it came within about 0.6 eV of the hops. Every energy here is DFT's, but which sites a saddle joins, and the stability of each point in other directions, rest on that corrected potential. An exchange that DFT didn't follow can still end far below the adatom's lowest site.", "left_out": "The energies have no zero-point or thermal part, and no spin–orbit coupling. The cell is neutral, and the surface has no defects but those named."}, "known_errors": ["Against 87 measured barriers on flat faces, mostly of metals, r²SCAN+rVV10's median error is 26% (0.08 eV), more often too high than too low, which misses our mark of 20%. Between cases that share an adatom or a substrate and differ by over 0.1 eV, it has the right order in 169 of 186 pairs, with a mean error of 47% of the mean difference. The measurements have errors too, and those of different laboratories sometimes differ severalfold. On the 67 that all three have, the median errors are 25% in r²SCAN+rVV10, 26% in PBEsol and 19% in RPBE.", "Against 26 measured adsorption energies of metal atoms, nearly all on metals, r²SCAN+rVV10's median error is 26% (0.53 eV; always guessing the measured median gives 15%), and it binds too strongly in 21. That misses our mark of 10%.", "A harder search from other starts, begun on another potential, was made for 24 random cases of this sort. It changed none of 31 barriers by over 0.03 eV, and 2 more had a value in only one of the searches. Rearranged structures are only met by chance, and it met one over 0.1 eV below the usual search's lowest in 1 of those cases. In one its lowest site was 1.6 eV (20%) higher.", "In 15 random cases on flat metals, two more layers with a finer k-mesh and more vacuum changed barriers by a mean of 0.01 eV (2% of their mean size) and at most 0.03 eV, and adsorption energies by a mean of 0.04 eV (1% or less of their mean size) and at most 0.14 eV. In 1 case the larger cell gave no barrier. In one more the two cells' lowest sites were unlike structures, 2.8 eV apart.", "In 11 random cases on flat metals, a wider cell changed barriers by a mean of 0.01 eV (3% of their mean size) and at most 0.07 eV, and adsorption energies by a mean of 0.04 eV (1% of their mean size) and at most 0.11 eV. In one more the two cells' lowest sites were unlike structures, 1.1 eV apart."], "meanings": "An adsorption energy is from the clean slab and the free atom, and is negative where the atom binds. A barrier for hopping is the highest saddle on the lowest route that was found from the adatom's lowest site to a copy of it, less that site's energy. A structure counts as rearranged, and not as a site, if an atom of the slab has left its place, or if the adatom lies over 2 Å below where it would touch the slab from above (by covalent radii).", "energies_eV": {"barrier for hopping, in the easiest direction": {"RPBE": 0.457, "r²SCAN+rVV10": 0.62}, "adsorption energy": {"RPBE": -2.833, "r²SCAN+rVV10": -4.012}}, "rates_per_second": {"about": "At 25, 100, 250 and 400 °C, for crossing one copy of that saddle from the site that its barrier counts from, by transition-state theory with no tunnelling or recrossing. Every method takes RPBE's prefactors, which treat the adatom alone, on a held slab, as a quantum harmonic oscillator. The prefactors haven't been checked against measurements, and an error of 0.1 eV in a barrier changes a rate 49-fold at 25 °C and 5.6-fold at 400 °C.", "hopping, in the easiest direction": {"prefactor": "1.7e12, 1.7e12, 1.7e12, 1.7e12 (from vibrations of 1.8, 1.8 and 3.0 THz at the site, and 1.8 and 3.2 THz across the saddle)", "RPBE": "3.2e4, 1.1e6, 6.6e7, 6.3e8", "r²SCAN+rVV10": "5.6e1, 7.1e3, 1.8e6, 3.8e7"}}, "routes_in_RPBE": {"barrier for hopping, in the easiest direction": "Routes of this height span the whole plane. On the corrected potential one of them has 1 move, of 2.5 Å, and advances by (0.0, 2.5) Å."}, "sites_and_saddles_in_RPBE": {"lowest site": {"place": "a fourfold hollow", "nearest_neighbours_A": "4 Ni at 2.61", "height_over_the_clean_slab's_outermost_atom_A": 1.9, "most_displaced_atom_of_the_slab": "Ni, by 0.05 Å", "adatom's_Bader_charge_e": -0.33, "adatom's_Hirshfeld_moment_muB_along_the_top_layer's": 0.06, "change_in_the_work_function_eV": -0.1, "atoms_around_the_adatom_A": "Au 0.00 0.00 0.00; Ni -1.29 -1.29 -1.87; Ni -1.29 1.29 -1.87; Ni 1.29 -1.29 -1.86; Ni 1.29 1.29 -1.87; Ni 0.00 0.00 -3.59"}, "saddle of the hop": {"energy_over_the_lowest_site_eV": 0.457, "place": "a bridge", "nearest_neighbours_A": "2 Ni at 2.50", "height_over_the_clean_slab's_outermost_atom_A": 2.12, "most_displaced_atom_of_the_slab": "Ni, by 0.06 Å", "adatom's_Bader_charge_e": -0.3, "adatom's_Hirshfeld_moment_muB_along_the_top_layer's": 0.05, "change_in_the_work_function_eV": -0.07, "adatom's_rough_share_of_the_motion_along_the_path": 0.96, "atoms_around_the_adatom_A": "Au 0.00 0.00 0.00; Ni -1.31 0.00 -2.12; Ni 1.31 0.00 -2.12; Ni -1.26 2.51 -2.10; Ni 1.26 2.51 -2.10; Ni -1.26 -2.51 -2.10; Ni 1.26 -2.51 -2.10; Ni 0.00 1.26 -3.84; Ni 0.00 -1.26 -3.84"}}, "clean_surface": {"work_function_eV": {"RPBE": 4.72, "r²SCAN+rVV10": 5.06}, "top_layer's_d_band_centre_from_the_Fermi_level_eV": {"RPBE": {"Ni": -1.35}}, "largest_Hirshfeld_moment_of_an_atom_muB": {"RPBE": 0.75, "r²SCAN+rVV10": 0.79}}, "free_atom": {"moment_muB": {"RPBE": 1.0, "r²SCAN+rVV10": 1.0}}, "run_times": ["r²SCAN+rVV10 relaxation of a bulk metal in the DFT code (1 atoms): 9 s on 8 vCPUs (AMD EPYC).", "r²SCAN+rVV10 relaxation of a clean slab (80 atoms): 512 s on 16 vCPUs (AMD EPYC).", "RPBE relaxation of a bulk metal in the DFT code (1 atoms): 8 s on 8 vCPUs (AMD EPYC).", "RPBE relaxation of a clean slab, 2 runs (80 atoms): 27 to 224 s each on 16 vCPUs (AMD EPYC).", "search for sites and paths on the learned potential PET-OMat-S v1.0.0 (81 atoms): 53 s on 8 vCPUs (Intel Xeon).", "RPBE single points that steer the search in the DFT code, 3 runs (81 atoms): 11 to 21 s each on one H100.", "search for sites and paths on the learned potential PET-OMat-S v1.0.0, corrected to the DFT points so far, 2 runs (81 atoms): 107 to 144 s each on 8 vCPUs (AMD EPYC, Intel Xeon).", "RPBE points that settle a minimum, and its search for lower states, in the DFT code (81 atoms): 47 s on one H100.", "RPBE points that settle a saddle, and its search for lower states, in the DFT code (81 atoms): 34 s on one H100.", "RPBE single point of a clean slab, with the search for lower states, in the DFT code (80 atoms): 217 s on 16 vCPUs (AMD EPYC).", "RPBE states of a free atom in the DFT code (1 atoms): 9 s on 8 vCPUs (AMD EPYC).", "RPBE single points for the adatom's vibrations in the DFT code, 2 runs (81 atoms): 41 to 52 s each on one H100.", "r²SCAN+rVV10 single point of a clean slab, with the search for lower states, in the DFT code (80 atoms): 424 s on 16 vCPUs (AMD EPYC).", "r²SCAN+rVV10 states of a free atom in the DFT code (1 atoms): 33 s on 8 vCPUs (AMD EPYC).", "r²SCAN+rVV10 points that settle a minimum, and its search for lower states, in the DFT code (81 atoms): 47 s on one H100.", "r²SCAN+rVV10 points that settle a saddle, and its search for lower states, in the DFT code (81 atoms): 68 s on one H100."]}